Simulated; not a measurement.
{"formula": "CsSmS2", "space_group": "R-3m", "property": "Seebeck coefficient against doping and temperature", "of": {"carriers": "electrons"}, "method": {"name": "Boltzmann equation at a constant relaxation time, on HSE06's bands without spin–orbit coupling, as our own script fitted them to its levels and r²SCAN's", "program": "Our DFT code and BoltzTraP2 26.3.1", "known_error": "In our only tests with gaps over 1 eV in r²SCAN, on three oxides and TiCoSb, whose gaps reach 2.2 eV, it fell short of all 14 measured coefficients, typically by a third. Those tests were with spin–orbit coupling. Our checks add no k-points between the lines that a note describes, so a value can occasionally be off by several times what they show, above all where many bands cross near an edge, as in a supercell."}, "notes": ["Each mass is that of one parabolic band with as many electrons and the same conductivity or Seebeck coefficient.", "The values without an axis are for grains of all orientations side by side.", "While one sign of carrier conducts, the coefficient depends on how the relaxation time changes with energy, and not on its length. The second set of values has scattering in proportion to the density of states, which in doped crystals missed measurements by more, nearly always falling short, and sometimes had the wrong sign.", "The highest power factor is sought among the dopings of 10¹⁷ to 10²¹ per cm³ that give the coefficient the carriers' own sign, and leave the Fermi level within 0.5 eV of the gap.", "Doping only moves the Fermi level in the static crystal's bands, which is crude at 10²¹ per cm³. Phonon drag and polarons are left out, and whether the crystal can be so doped or so heated isn't calculated.", "The remaining notes are on the crystal's structure and ground state.", "Sm is calculated as trivalent, with its 4f electrons held in the core, so their moment and levels are left out. Its PAW file is pslibrary's, regenerated with an added f projector that was set by agreement with VASP.", "Sm's empty 4f level may really lie below the conduction band, and narrow the gap.", "The gap in r²SCAN+rVV10 is usually too narrow, unless a real 4f level lies inside it."], "caution": "Some of these results are doubtful; see the notes after them.", "values": {"net_doping_per_cm3": [1e+18, 1e+19, 1e+20, 1e+21], "seebeck_coefficient_microvolt_per_K": {"300 K": [-514, -318, -139, -36], "600 K": [-605, -407, -216, -71], "900 K": [-658, -460, -266, -101]}, "seebeck_coefficient_with_scattering_by_density_of_states_microvolt_per_K": {"300 K": [-469, -274, -104, -19], "600 K": [-557, -360, -173, -40], "900 K": [-608, -410, -218, -62]}, "seebeck_coefficient_by_axis_microvolt_per_K": {"a": {"300 K": [-515, -318, -140, -37], "600 K": [-606, -408, -218, -73], "900 K": [-660, -462, -268, -105]}, "c": {"300 K": [-513, -317, -138, -34], "600 K": [-602, -405, -214, -65], "900 K": [-653, -455, -260, -90]}}, "conductivity_over_relaxation_time_1e18_per_ohm_m_s": {"300 K": [0.058, 0.58, 5.7, 52], "600 K": [0.056, 0.56, 5.6, 51], "900 K": [0.055, 0.55, 5.4, 50]}, "conductivity_over_relaxation_time_by_axis_1e18_per_ohm_m_s": {"a": {"300 K": [0.063, 0.63, 6.2, 58], "600 K": [0.062, 0.62, 6.1, 57], "900 K": [0.06, 0.6, 6.0, 56]}, "c": {"300 K": [0.048, 0.48, 4.7, 41], "600 K": [0.046, 0.46, 4.5, 40], "900 K": [0.044, 0.44, 4.3, 38]}}, "fermi_level_above_the_conduction_band_bottom_eV": {"300 K": [-0.09, -0.03, 0.06, 0.29], "600 K": [-0.23, -0.11, 0.02, 0.28], "900 K": [-0.4, -0.22, -0.03, 0.27]}, "conductivity_mass_in_electron_masses": {"300 K": [0.49, 0.49, 0.49, 0.54], "600 K": [0.5, 0.5, 0.5, 0.55], "900 K": [0.52, 0.52, 0.52, 0.56]}, "seebeck_mass_in_electron_masses": {"300 K": [1.2, 1.2, 1.2, 1.2], "600 K": [1.2, 1.2, 1.2, 1.2], "900 K": [1.2, 1.2, 1.2, 1.2]}, "highest_power_factor_over_relaxation_time_1e10_W_per_m_K2_s": {"300 K": 11, "600 K": 31, "900 K": 54}, "doping_at_that_power_factor_per_cm3": {"300 K": 1e+20, "600 K": 3e+20, "900 K": 5e+20}, "seebeck_coefficient_at_that_power_factor_microvolt_per_K": {"300 K": -129, "600 K": -136, "900 K": -139}, "gap_of_these_bands_eV": 2.99}, "structure": {"cell": {"a": 4.146, "c": 24.129}, "sites": [["Cs", "3a", 0, 0, 0], ["Sm", "3b", 0, 0, 0.5], ["S", "6c", 0, 0, 0.2288]], "relaxed_in": "r²SCAN+rVV10", "starting_structure": "a calculated one from the Materials Project"}, "ground_state": {"method": "r²SCAN+rVV10", "program": "our DFT code", "energy_above_hull_meV_per_atom": 0, "magnetic_order_without_4f_moments": "none"}, "notes_on_the_results": {"notes": ["The bands are r²SCAN's, corrected by a fit to HSE06's own levels at 56 k-points. Near the edges the fit misses a point that is left out of it by about 1 meV, on average.", "The bands have a gap of 2.99 eV, against a gap of 2.44 eV in r²SCAN. The 4f electrons of Sm are held in the core. That leaves out their moments, which would scatter the carriers, and their levels, which may lie in the gap and trap them.", "Within 0.3 eV of their bottom, the conduction bands have minima at the zone-boundary point k = (0, 0.5, 1) (3 valleys). Here k is in the reciprocal axes of the conventional cell. Valleys with a barrier of under 15 meV between them count as one. Where two bands cross, the interpolation can make the crossing look like a valley.", "These bands leave out spin–orbit coupling, which our DFT code can't give with the PAW files that we made to hold 4f in the core. It would change the coefficient wherever it splits or moves a band's edge. In VASP's r²SCAN, the bands have a gap of 2.39 eV with it, and a gap of 2.45 eV without.", "The sums count the calculated bands' states within 1.2 eV of the band edges, with BoltzTraP2's limit on the Fermi function's argument (fd._FD_XMAX) set to 60. For the second set, our script finds the mean squared velocity at each energy in bins of 0.005 meV, on up to eight randomly shifted k-meshes.", "BoltzTraP2 interpolated the bands from 1,470 k-points that symmetry leaves distinct, and misses further points near the edges by about 1 meV. The crystal's lattice planes lie up to 8.0 Å apart, so each k-point near a band edge was put on a line of 16 across the zone, at right angles to those planes. As a check, the sums were repeated with lines of half as many, and with a Fourier series that is smoother from one line to the next, each time with other random shifts. That changes the given tables of Seebeck coefficients and conductivities by 1% or less, with a coefficient's size taken as at least 86 μV/K and at most 500."]}, "run_times": {"this_property": ["Our DFT code, r²SCAN single point, 2 runs (4 atoms): 3 s (100 k-points) and 7 s (392 k-points) on 4 vCPUs.", "Our DFT code, r²SCAN single point with band energies, 7 runs (4 atoms, 100 k-points): from 4 s (bands at 50 k-points) to 20 s (bands at 131 k-points) on 4 vCPUs, summing to 76 s.", "Gaussian-process model of a hybrid's correction to the bands, 3 runs: 1 to 2 s each on 4 vCPUs (AMD EPYC), summing to 5 s.", "Our DFT code, HSE06 single point with band energies, 2 runs (4 atoms, 49 k-points, light settings): 77 s (bands at 20 k-points) and 1.7 min (bands at 28 k-points) on 16 vCPUs (Intel Xeon).", "Our DFT code, r²SCAN single point with band energies, 5 runs (4 atoms, 100 k-points): from 12 s (bands at 239 k-points) to 14 s (bands at 238 k-points) on 16 vCPUs (Intel Xeon), summing to 64 s.", "BoltzTraP2, band interpolation and Boltzmann transport, 3 runs (4 atoms, 4 bands): from 13 s to 24 s (both of those: 1,470 irreducible k-points) on 4 vCPUs (AMD EPYC), summing to 52 s.", "BoltzTraP2, band interpolation and search for valleys (4 atoms, 4 bands, 283 irreducible k-points): 4 s on 4 vCPUs (AMD EPYC).", "Together these used 74 vCPU-minutes."]}}